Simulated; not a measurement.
{"formula": "BaTi4O9", "space_group": "Pmmn", "property": "point defect", "of": {"defect": "interstitial Ti"}, "method": {"name": "HSE06 supercell at one k-point, with the atoms relaxed from where r²SCAN left them after a search in PBEsol, and corrected for its size, with r²SCAN's changes of energy in a larger supercell of 224 atoms", "program": "VASP 6.6.1, with our DFT code for the band gap and the permittivities, and pydefect 0.10.1 for the correction", "known_error": "This sort of defect wasn't checked systematically, but donors' levels deeper than 0.1 eV were 0.3 eV from measured ones on average, and anion vacancies' 0.5 eV; those tests had no larger supercell and no relaxation in the hybrid."}, "notes": ["Charges from +4 to 0 were calculated, in a supercell of 112 atoms whose images lie 9.9 Å apart. There, at one mean-value k-point, away from Γ, VASP relaxed 36 defect structures with PBEsol, and then, with r²SCAN, the best at each charge that the defect held. A relaxation stops, often at its first step in the second functional, once it is predicted to gain under 4 meV more in the first or 8 meV in the second, and that gain is counted. One that runs out of steps may have up to 50 meV left. The size correction (after Kumagai and Oba) uses a static permittivity of 37 to 57 by axis.", "Each charge's spin was chosen at a k-point that splits degenerate levels, and in PBEsol unless another came close there, so a higher one may be the true one. Only its likeliest places were calculated, so a lower one may have been missed. Only the nearest neighbours are listed, so longer bonds may be left out.", "The remaining notes are on the crystal's structure and ground state.", "In a wide-gap oxide of Ti, V, Nb, Ta, Mo or W, the gap in r²SCAN is typically 0 to 15% below the measured edge of absorption, by our tests."], "caution": "Some of these results are doubtful; see the notes after them.", "values": {"host_band_gap_eV": 4.46, "stable_charges": [4, 3, 2, 1, 0], "further_charges_may_be_stable": true, "transition_levels": [{"charges": "+4/+3", "above_valence_band_eV": 3.35, "below_conduction_band_eV": 1.12}, {"charges": "+3/+2", "above_valence_band_eV": 3.54, "below_conduction_band_eV": 0.92}, {"charges": "+2/+1", "above_valence_band_eV": 3.77, "below_conduction_band_eV": 0.69}, {"charges": "+1/0", "above_valence_band_eV": 4.25, "below_conduction_band_eV": 0.22}], "capture_of_a_carrier": {"charge_before": 3, "captures": "hole", "zero_phonon_line_eV": 3.35, "relaxation_energy_eV": 1.01, "mean_phonon_energy_meV": 78, "huang_rhys_factor": 12.9, "classical_barrier_to_nonradiative_capture_eV": 1.35, "emission_peak_if_radiative_eV": 2.34, "emission_width_at_300_K_eV": 0.69}}, "structure": {"origin_choice": 2, "cell": {"a": 3.786, "b": 14.571, "c": 6.323}, "sites": [["Ba", "2a", 0.25, 0.25, 0.2118], ["Ti", "4e", 0.25, 0.538, 0.695], ["Ti", "4e", 0.25, 0.6284, 0.248], ["O", "2b", 0.25, 0.75, 0.1604], ["O", "4e", 0.25, 0.0104, 0.3485], ["O", "4e", 0.25, 0.0994, 0.7593], ["O", "4e", 0.25, 0.5956, 0.938], ["O", "4e", 0.25, 0.6511, 0.5431]], "relaxed_in": "r²SCAN", "starting_structure": "a calculated one from the Materials Project"}, "ground_state": {"method": "r²SCAN", "program": "our DFT code", "energy_above_hull_meV_per_atom": 9, "magnetic_order": "none"}, "notes_on_the_results": {"notes": ["VASP then relaxed the perfect cell and five of the defect's structures in HSE06, on the same lattice. The perfect cell's atoms moved by up to 0.03 Å, which gained 0.11 eV, and the defect's structures were given the same moves beforehand. The valence-band top is the perfect cell's highest level, moved by r²SCAN's step from its k-point to the true top. The gap of 4.46 eV is HSE06's by our DFT code on r²SCAN's structure, plus the 0.03 eV by which relaxing widened it at the cell's k-point.", "With r²SCAN, VASP also relaxed the states that are stable or nearly so in a larger supercell, of 224 atoms whose images lie 14.7 Å apart, and corrected them likewise. That changed their energies by −0.12 eV at +4, −0.06 eV at +3, +0.01 eV at +2, −0.01 eV at +1 and −0.02 eV at 0. HSE06 wasn't run in that cell, and its energies at those charges are given the same changes.", "As the Fermi level rises through the gap, the defect's charge goes from +4 to +3, then +2, then +1, then 0. (+4/+3) lies 3.35 eV above the valence-band top and 1.12 eV below the conduction-band bottom. (+3/+2) lies 3.54 eV above the valence-band top and 0.92 eV below the conduction-band bottom. (+2/+1) lies 3.77 eV above the valence-band top and 0.69 eV below the conduction-band bottom. (+1/0) lies 4.25 eV above the valence-band top and 0.22 eV below the conduction-band bottom. No negative state was found to be stable in the gap.", "Counting from the valence-band top, the study from r²SCAN's energies, in HSE06's gap of 4.43 eV on r²SCAN's structure, has (+4/+3) at 3.21 eV; (+3/+2) at 3.47 eV; (+2/+1) at 3.77 eV; (+1/0) at 3.82 eV.", "At a charge of +4, it has 5 O at 1.81 to 1.97 Å. At a charge of +3, with one unpaired electron and 52% of the atoms' spin on one Ti, it has 5 O at 1.83 to 1.99 Å. At a charge of +2, with two unpaired electrons and 69% of the atoms' spin on two Ti, it has 5 O at 1.87 to 2.02 Å. At a charge of +1, with one unpaired electron and 94% of the atoms' spin on four Ti, it has 5 O at 1.88 to 2.02 Å. At a charge of 0, it has 5 O at 1.97 to 2.07 Å.", "The defect's own relaxation in HSE06 gained 0.06 eV at +4, 0.04 eV at +3, 0.08 eV at +2, 0.27 eV at +1 and 0.07 eV at 0.", "At a charge of +3 the defect can capture a hole from the valence-band top, which frees 3.35 eV. The atoms then move, by 1.9 amu^½ Å in mass-weighted distance, and give 1.01 eV to phonons, so the emission peaks at 2.34 eV. Of that relaxation, 0.29 eV is the correction for the cell's size, mostly for the ions' polarisation beyond it. The motion and its forces are only those within the cell. By the forces that set off that motion, the phonons' mean energy is 78 meV, and so the Huang–Rhys factor is 13. That makes the band 0.66 eV wide at half its height in the cold, and 0.69 eV at 300 K. The two states' parabolas cross 1.4 eV up, which is the classical barrier to capture without light. Any error in HSE06's gap passes into these energies. Stiff modes rule the phonons' mean energy, so the Huang–Rhys factor is a lower bound. This isn't the light of a transition within Ti's own d or f shells, which wasn't calculated. In our one test, HSE06 put the emission of C in GaN 0.6 eV too low.", "Where Ti has a partly filled d or f shell, its levels are less sure, since its starting structures and spins come from semilocal functionals, and a hybrid too can misplace such a shell. No run was made at a negative charge, since the search stops where PBEsol shows no level of the defect's own for more electrons, so such a state isn't ruled out.", "The charges +3 and +2 are stable by 0.11 eV at most, which is within this method's error, so they may not all be stable. In such a compound of Ti, HSE06's gap may be too wide as well as too narrow, and the levels' depths err with it."]}, "run_times": {"this_property": ["Our DFT code, r²SCAN single point (28 atoms, 24 k-points): 21 s on 4 vCPUs (AMD EPYC).", "Our DFT code, HSE06 single point with band energies (28 atoms, 18 k-points, bands at 8 k-points): 3.5 min on 16 vCPUs (AMD EPYC).", "Our DFT code, r²SCAN single point with band energies (28 atoms, 64 k-points, bands at 4 k-points): 36 s on 4 vCPUs (AMD EPYC).", "Our DFT code, r²SCAN DFPT Γ-point phonons, permittivity and Born charges with their ground state (28 atoms, 24 k-points, further k-points of its own for the field's response): 1.8 min on 16 vCPUs (Intel Xeon).", "pydefect, finite-size charge corrections, 41 runs: 2 to 5 s each on 4 vCPUs, summing to 1.9 min.", "Its runs, timed or not, include those on the perfect crystal, and the semilocal search for the defect's structures."]}}